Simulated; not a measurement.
{"property": "formation energy and charge levels of a defect in a 2D semiconductor or insulator", "host": "monolayer HfS₂ (1T)", "formula": "HfS2", "defect": "the atoms of OH on a site of S", "symbol": "OH_S", "series": ["Groups on a site of S, in monolayer HfS₂, with what is put in changing", "Monolayers with OH on the site of an anion, with the host changing"], "method": "Plane-wave PAW DFT in our DFT code, on a free-standing monolayer that repeats only in its plane, with no symmetry and no vibrations. r²SCAN+rVV10 made 76 rough relaxations in a cell of 36 sites at one k-point, from different sites, remade bonds, random moves and net spins, and from the lowest neutral shapes among 120 relaxations in the learned potential PET-MAD and in another. r²SCAN+rVV10 relaxed the lowest few at each charge in the main cell of 108 sites at Γ, and HSE06, which has no dispersion here, relaxed the lowest few of those, and each charge's shape at the next. r²SCAN+rVV10 also tried HSE06's lowest. rev-vdW-DF2 relaxed only r²SCAN+rVV10's lowest, or failing that HSE06's. Each of these three functionals has its own lattice, which is held. Forces were brought under 0.025 eV/Å. The charges from −2 to +2 were tried. The screened hybrid is a single point on HSE06's structure. It is r²SCAN with a share of exact exchange that follows the sheet's calculated screening, from 10% at short range to 100% at long range. Spin–orbit coupling is only in the values that name it, which are single points with any moment along the normal. Each listed charge's lowest state in the main cell was tested by our DFT code's search for lower electronic states. A charged cell is corrected to a lone defect by our own form of the dielectric-slab correction (after Komsa and others, Phys. Rev. X 4, 031044), with r²SCAN+rVV10's static polarisabilities and the far atoms' potentials.", "lab_check_and_known_error": "This kind missed its lab check for levels, sites and ionisation energies, and passed it for the type of doping. The levels were measured by tunnelling in Mo and W dichalcogenides on substrates, while these sheets are free, and are themselves uncertain by 0.1 to 0.35 eV. With spin–orbit shifts added, HSE06's one-electron levels missed 21 measured depths by 0.30 eV on average (14% of the gap, against a mark of 10%), mostly by being shallower, and ordered 87% of clearly different pairs rightly. Its charge transition levels missed 12 by 0.29 eV (15%), the screened hybrid's by 0.27 (14%), and both ordered only 55% rightly. HSE06 had the measured type of doping in 24 of 26 cases, and the site, shape or spin in 10 of 14, some of them measured on thicker crystals, and two hosts' ionisation energies missed by 3% on average. Before doubtful measurements were set aside those were 25 of 29, 10 of 15 and, for three hosts, 6%. No formation energy was checked against a measurement. In r²SCAN+rVV10, and mostly in Mo and W dichalcogenides, a cell about twice as large moved formation energies and levels by 0.02 eV on average (under 1% of the mean energy or gap), though a shallow carrier's can move by 0.2. In that functional VASP repeated 49 formation energies to 0.02 eV on average (0.7% of their mean size), and 99 levels to under 0.01 eV (0.3% of the gap). In 59 cases from across this kind, a search with three times the starts found an HSE06 state that was over 0.1 eV lower (4% of a typical gap) at 10 of 195 charges, by up to 0.85 eV, though at none in a Mo or W dichalcogenide.", "definitions": "A defect counts as named while its guests stay near their sites and no other atom leaves its own by most of a bond. Other defects of the same atoms, such as swaps, weren't searched in full. Charge transition levels are thermodynamic, between the lowest shapes and spins found at each charge, and include the weakly screened energy of charging a sheet in vacuum. Of the band gaps, only the screened hybrid's and G₀W₀'s have that energy too, so a level just beyond another method's edge (a negative depth) can be inside a free sheet's gap. The screened hybrid's depths can be a few tenths of an eV too large, as its gap is mostly wider than G₀W₀'s and lacks spin–orbit coupling. A substrate or a dielectric would narrow the gap, and make donors and acceptors shallower. A carrier spreads over the cell if its mean weight on the outer half of the atoms is over 60% of that on all. A charge that is only such a carrier isn't counted, and a method that doesn't hold a charge has no value for its levels. A defect that is positive at mid-gap acts as a donor, and one that is negative as an acceptor, while a neutral one may still be a deep trap. There two charges are given where a level lies within 0.1 eV, and a neutral defect's spread carrier counts as given up. The screening length is 2π times the in-plane polarisability. One-electron levels are Kohn–Sham eigenvalues above that method's valence band, aligned by the far atoms with no charge correction. They're among the ten bands on either side of the last filled one, less those that spread over the cell. Without spin or spin–orbit coupling each holds two electrons. HSE06's solid reservoirs have r²SCAN+rVV10's cells, which are scaled to its own minimum unless they hold layers, chains or molecules. In a limit that is rich in one of the host's elements, the monolayer sets the other's, and no further compound is considered. A method in which the monolayer is unstable against its elements has no such limits. Heights count from the bent sheet, and nearest atoms are in Å from the defect's middle, with z along the normal. Moments are Hirshfeld's. A small v is a vacancy.", "notes": ["At the charge +2, r²SCAN+rVV10 didn't hold a further hole at the defect.", "At the charge -2, r²SCAN+rVV10 didn't hold a further electron at the defect.", "In HSE06 the charge -1 is stable over less than 0.15 eV, which is within the method's error."], "host_values": {"lattice_constants_Å": {"HSE06": [3.649], "r²SCAN+rVV10": [3.633], "rev-vdW-DF2": [3.629]}, "bonds_in_HSE06_Å": {"Hf–S": [2.55]}, "band_gap_eV": {"HSE06": 2.18, "screened hybrid": 3.05, "r²SCAN+rVV10": 1.63, "rev-vdW-DF2": 1.22, "r²SCAN+rVV10 with spin–orbit coupling": 1.56, "G₀W₀ from r²SCAN, on HSE06's structure": 3.04}, "valence_band_from_the_vacuum_eV": {"HSE06": -7.06, "screened hybrid": -7.5, "r²SCAN+rVV10": -6.71, "rev-vdW-DF2": -6.52, "r²SCAN+rVV10 with spin–orbit coupling": -6.64}, "static_screening_length_in_r²SCAN+rVV10_Å": 101.8, "carriers_trapped_by_the_perfect_sheet": {"about": "In the same cells and methods, the sheet with no defect was searched for a pair of holes or of electrons that traps itself, from joined atoms and broken bonds, and in HSE06 for a single carrier, from a few distortions. A positive depth means that they are lower trapped than in the band, and a negative one that the state is metastable. No barrier to trapping was calculated, and none of this was checked against a measurement.", "states": [{"carriers": "two holes", "structure_in_HSE06": "Of the host's atoms, these have drawn together: S–S from 3.65 to 2.09 Å. Of the host's atoms, these have drawn apart: Hf–S from 2.55 to 3.66 Å (×2). The sheet bends by 0.2 Å across the cell.", "transition": "(+2/0)", "above_the_valence_band_eV": {"HSE06": -0.27, "screened hybrid": 0.06, "r²SCAN+rVV10": -0.7}}]}, "formation_energy_eV_per_formula_unit": {"HSE06": -5.32, "r²SCAN+rVV10": -5.21, "rev-vdW-DF2": -4.72}}, "formation_energy_when_neutral_eV": {"caution": "Some of these results are doubtful; see the notes after them.", "from O₂ gas, H₂ gas and α-S": {"HSE06": -1.32, "r²SCAN+rVV10": -1.65, "rev-vdW-DF2": -1.79}, "on the two limits": "They are lower bounds, since a guest's own compounds with the host's elements may form first, which can raise them by several eV.", "Hf-rich, with O from O₂ gas and H from H₂ gas": {"HSE06": -3.98, "r²SCAN+rVV10": -4.25, "rev-vdW-DF2": -4.15}, "S-rich, with O from O₂ gas and H from H₂ gas": {"HSE06": -1.32, "r²SCAN+rVV10": -1.65, "rev-vdW-DF2": -1.79}, "notes_on_the_results": {"caution": ["A carrier spreads over the cell, so this value depends on the cell's size. In r²SCAN+rVV10 it moves by +0.09 eV from Γ to the zone's boundary."]}}, "charge_with_the_Fermi_level_at_mid_gap": {"HSE06": "+1", "screened hybrid": "+1", "r²SCAN+rVV10": "+1", "rev-vdW-DF2": "+1"}, "charges_stable_within_the_gap": {"HSE06": [1, 0, -1], "screened hybrid": [1, -1]}, "charge_transition_levels": [{"transition": "(+1/0)", "caution": "Some of these results are doubtful; see the notes after them.", "from_the_vacuum_eV": {"HSE06": -5.13, "screened hybrid": -5.1, "r²SCAN+rVV10": -5.3, "rev-vdW-DF2": -5.51, "r²SCAN+rVV10 with spin–orbit coupling": -5.29}, "above_the_valence_band_eV": {"HSE06": 1.93, "screened hybrid": 2.4, "r²SCAN+rVV10": 1.41, "rev-vdW-DF2": 1.01, "r²SCAN+rVV10 with spin–orbit coupling": 1.35}, "below_the_conduction_band_eV": {"HSE06": 0.25, "screened hybrid": 0.66, "r²SCAN+rVV10": 0.22, "rev-vdW-DF2": 0.21, "r²SCAN+rVV10 with spin–orbit coupling": 0.21}, "notes_on_the_results": {"caution": ["A carrier spreads over the cell, so this is a shallow, band-like level whose depth is mostly set by the cell's size, above all in the screened hybrid. In r²SCAN+rVV10 it moves by +0.06 eV from Γ to the zone's boundary. In the screened hybrid the charge 0 is never the lowest (negative U)."]}}, {"transition": "(0/-1)", "caution": "Some of these results are doubtful; see the notes after them.", "from_the_vacuum_eV": {"HSE06": -5.0, "screened hybrid": -5.18, "r²SCAN+rVV10": -4.95, "rev-vdW-DF2": -4.98, "r²SCAN+rVV10 with spin–orbit coupling": -4.96}, "above_the_valence_band_eV": {"HSE06": 2.06, "screened hybrid": 2.31, "r²SCAN+rVV10": 1.76, "rev-vdW-DF2": 1.54, "r²SCAN+rVV10 with spin–orbit coupling": 1.68}, "below_the_conduction_band_eV": {"HSE06": 0.12, "screened hybrid": 0.74, "r²SCAN+rVV10": -0.13, "rev-vdW-DF2": -0.32, "r²SCAN+rVV10 with spin–orbit coupling": -0.12}, "notes_on_the_results": {"caution": ["A carrier spreads over the cell at one of the two charges, so this value depends on the cell's size. In r²SCAN+rVV10 it moves by -0.05 eV from Γ to the zone's boundary. In HSE06 at the charge -1 the group has parted, so this level includes breaking its bond. In the screened hybrid the charge 0 is never the lowest (negative U)."]}}, {"transition": "(+1/-1)", "caution": "Some of these results are doubtful; see the notes after them.", "from_the_vacuum_eV": {"HSE06": -5.06, "screened hybrid": -5.14, "r²SCAN+rVV10": -5.13, "rev-vdW-DF2": -5.24, "r²SCAN+rVV10 with spin–orbit coupling": -5.13}, "above_the_valence_band_eV": {"HSE06": 1.99, "screened hybrid": 2.35, "r²SCAN+rVV10": 1.58, "rev-vdW-DF2": 1.28, "r²SCAN+rVV10 with spin–orbit coupling": 1.52}, "below_the_conduction_band_eV": {"HSE06": 0.19, "screened hybrid": 0.7, "r²SCAN+rVV10": 0.04, "rev-vdW-DF2": -0.06, "r²SCAN+rVV10 with spin–orbit coupling": 0.05}, "notes_on_the_results": {"caution": ["In HSE06 at the charge -1 the group has parted, so this level includes breaking its bond."]}}], "agreement_of_the_methods": "HSE06, r²SCAN+rVV10 and rev-vdW-DF2 agree on the sign of the formation energy from the elements, and span 0.47 eV, or 26% of the largest. HSE06, screened hybrid, r²SCAN+rVV10 and rev-vdW-DF2 agree on its charge at mid-gap. From the vacuum, the 4 functionals' (+1/0) levels span 0.41 eV, or 19% of HSE06's gap. From the vacuum, the 4 functionals' (0/-1) levels span 0.23 eV, or 11% of HSE06's gap. From the vacuum, the 4 functionals' (+1/-1) levels span 0.18 eV, or 8% of HSE06's gap.", "states": [{"charge": 1, "method": "HSE06", "net_spin_μB": 0, "structure": "One O lies 0.59 Å inwards from a site of S, with 1 H at 0.97 Å and 3 Hf at 2.35 Å. One H lies 0.38 Å outwards from a site of S, with 1 O at 0.97 Å. The sheet bends by 0.2 Å across the cell.", "Bader_charges_e": ["O -1.37", "H +0.62"], "one_electron_levels_in_the_gap_eV": {"HSE06": [], "r²SCAN+rVV10 with spin–orbit coupling": []}, "charge_correction_eV": 0.49, "nearest_atoms": ["O 0.00 0.00 0.68", "H 0.00 0.00 1.64", "Hf 0.00 -2.14 -0.28", "Hf 1.86 1.07 -0.28", "Hf -1.86 1.07 -0.29", "S -1.85 -1.07 -1.65", "S 1.85 -1.07 -1.65", "S 0.00 2.14 -1.65", "S -1.78 3.05 1.28", "S 1.76 -3.07 1.29", "S 3.54 0.01 1.29", "S 1.78 3.06 1.29", "S -3.53 0.01 1.28", "S -1.76 -3.07 1.28"], "next_states_found": [{"higher_by_eV": {"HSE06": 0.19}, "net_spin_μB": 0, "structure": "One O lies 0.81 Å inwards from a site of S, with 3 Hf at 2.07 and 2.11 (×2) Å. One H lies 1.27 Å beyond the sheet's outer plane of atoms, in line with a site of S along the normal, with 1 S at 1.34 Å. The sheet bends by 0.2 Å across the cell."}]}, {"charge": 0, "method": "HSE06", "net_spin_μB": 1, "structure": "One O lies 0.58 Å inwards from a site of S, with 1 H at 0.96 Å and 3 Hf at 2.35 Å. One H lies 0.38 Å outwards from a site of S, with 1 O at 0.96 Å. The sheet bends by 0.2 Å across the cell.", "Bader_charges_e": ["O -1.37", "H +0.61"], "electrons_spread_over_the_cell": 1, "one_electron_levels_in_the_gap_eV": {"HSE06": [], "r²SCAN+rVV10 with spin–orbit coupling": []}, "nearest_atoms": ["O 0.00 0.00 0.68", "H 0.00 0.00 1.65", "Hf 0.00 -2.14 -0.28", "Hf 1.86 1.08 -0.28", "Hf -1.86 1.08 -0.28", "S 1.85 -1.07 -1.64", "S 0.00 2.14 -1.64", "S -1.85 -1.07 -1.65", "S -1.78 3.06 1.29", "S 1.76 -3.07 1.29", "S 3.54 0.01 1.29", "S 1.78 3.06 1.29", "S -3.54 0.01 1.29", "S -1.76 -3.07 1.29"], "next_states_found": [{"higher_by_eV": {"HSE06": 0.16}, "net_spin_μB": 1, "structure": "One O lies 0.80 Å inwards from a site of S, with 3 Hf at 2.08 and 2.12 (×2) Å. One H lies 1.27 Å beyond the sheet's outer plane of atoms, in line with a site of S along the normal, with 1 S at 1.34 Å. The sheet bends by 0.1 Å across the cell."}]}, {"charge": -1, "method": "HSE06", "net_spin_μB": 0, "structure": "One O lies 0.78 Å inwards and 0.18 Å sideways from a site of S, with 3 Hf at 2.05 (×2) and 2.13 Å. One H lies 0.71 Å beyond the sheet's outer plane of atoms, with 1 Hf at 1.81 Å.", "Bader_charges_e": ["O -1.33", "H -0.42"], "one_electron_levels_in_the_gap_eV": {"HSE06": ["0.19: filled, 49% on S, 31% on H, 17% on Hf"], "r²SCAN+rVV10 with spin–orbit coupling": ["0.16 (×2): filled"]}, "charge_correction_eV": 0.48, "nearest_atoms": ["O 0.82 -0.47 0.65", "H -0.82 0.47 2.19", "Hf -1.02 0.59 0.40", "Hf 0.68 -2.38 -0.10", "Hf 2.40 0.60 -0.10", "S -1.13 2.92 1.55", "S -3.09 -0.48 1.55", "S 2.56 -1.48 -1.60", "S 0.58 1.76 -1.39", "S -1.24 -1.39 -1.39", "S 2.48 -3.50 1.35", "S 4.27 -0.40 1.36", "S -1.08 -3.50 1.40", "S 2.49 2.69 1.40"]}], "lowest_neutral_shapes_of_the_search": [{"method": "r²SCAN+rVV10, roughly, in the small cell", "above_the_lowest_eV": 0.0, "net_spin_μB": 1, "structure": "One O lies 0.58 Å inwards from a site of S, with 1 H at 0.97 Å and 3 Hf at 2.35 Å. One H lies 0.39 Å outwards from a site of S, with 1 O at 0.97 Å."}, {"method": "r²SCAN+rVV10, roughly, in the small cell", "above_the_lowest_eV": 0.13, "net_spin_μB": 1, "structure": "One O lies 0.78 Å inwards from a site of S, with 3 Hf at 2.08 and 2.12 (×2) Å. One H lies 1.30 Å beyond the sheet's outer plane of atoms, in line with a site of S along the normal, with 1 S at 1.35 Å."}, {"method": "r²SCAN+rVV10, roughly, in the small cell", "above_the_lowest_eV": 0.49, "net_spin_μB": 1, "structure": "One O lies 0.77 Å inwards from a site of S, with 3 Hf at 2.10 Å. One H lies 0.42 Å beyond the sheet's outer plane of atoms, with 1 S at 1.45 Å and 1 Hf at 2.12 Å."}, {"method": "r²SCAN+rVV10, roughly, in the small cell", "above_the_lowest_eV": 0.51, "net_spin_μB": 1, "structure": "One O lies 0.76 Å inwards from a site of S, with 3 Hf at 2.10 Å. One H lies 0.52 Å beyond the sheet's outer plane of atoms, with 1 S at 1.40 Å and 1 Hf at 2.22 Å."}], "run_times": ["r²SCAN+rVV10 single point in our DFT code (36 atoms): 14 s on 4 vCPUs (AMD EPYC).", "r²SCAN+rVV10 rough relaxations of the search, up to eight in turn, in our DFT code, 15 runs (37 atoms): 117 to 1,986 s each on 4 vCPUs (AMD EPYC, Intel Xeon).", "relaxations with a learned potential, and not DFT (37 atoms): 15 s on one shared H100.", "relaxations with the learned potential PET-MAD, and not DFT (37 atoms): 96 s on 16 vCPUs (AMD EPYC).", "r²SCAN+rVV10 single point in our DFT code, 5 runs (108 to 109 atoms): 45 to 174 s each on 16 vCPUs (AMD EPYC).", "r²SCAN+rVV10 relaxation in our DFT code, 9 runs (109 atoms): 114 to 911 s each on 16 vCPUs (AMD EPYC, Intel Xeon).", "HSE06 single point in our DFT code (108 atoms): 14 s on one H200.", "HSE06 relaxation in our DFT code, 7 runs (109 atoms): 16 to 50 s each on one H200.", "HSE06 search for a lower electronic state in our DFT code, 3 runs (109 atoms): 57 to 65 s each on one H200.", "r²SCAN+rVV10 search for a lower electronic state in our DFT code, 3 runs (109 atoms): 320 to 392 s each on 16 vCPUs (AMD EPYC).", "screened hybrid single point in our DFT code (108 atoms): 819 s on 16 vCPUs (AMD EPYC).", "screened hybrid single point with a search for a lower electronic state in our DFT code, 3 runs (109 atoms): 65 to 199 s each on one H200.", "rev-vdW-DF2 single point in our DFT code (108 atoms): 36 s on 16 vCPUs (AMD EPYC).", "rev-vdW-DF2 relaxation with a search for a lower electronic state in our DFT code, 3 runs (109 atoms): 99 to 240 s each on 16 vCPUs (AMD EPYC).", "r²SCAN+rVV10 spin–orbit single point in our DFT code (108 atoms): 107 s on 32 vCPUs (AMD EPYC).", "r²SCAN+rVV10 spin–orbit single point with a search for a lower electronic state in our DFT code, 3 runs (109 atoms): 24 to 47 s each on one H200."]}